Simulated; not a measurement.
{"formula": "Ti2Cu", "space_group": "I4/mmm", "property": "pair of antisites", "of": {"defect": "Cu and Ti on each other's sites", "charge": 0}, "method": {"name": "r²SCAN supercell, relaxed in a fixed cell", "program": "dft", "known_error": "It wasn't checked against measurement; in seven tests a larger cell changed it by up to 0.34 eV, and may change it by more where the two atoms aren't neighbours or leave their sites."}, "notes": ["Two nearby atoms of unlike elements, from among Cu and Ti, were exchanged in a supercell of 51 atoms that repeats every 10.1 Å, and all atoms were relaxed in the fixed cell."], "values": {"energy_to_exchange_two_nearby_atoms_eV": 1.83}, "structure": {"cell": {"a": 2.922, "c": 10.681}, "sites": [["Ti", "4e", 0, 0, 0.3387], ["Cu", "2a", 0, 0, 0]], "relaxed_in": "r²SCAN", "starting_structure": "a calculated one from the Materials Project"}, "ground_state": {"method": "r²SCAN", "program": "dft", "energy_above_hull_meV_per_atom": 0, "magnetic_order": "none"}, "notes_on_the_results": {"notes": ["The pair is Cu–Ti (2.69 Å), whose exchange takes 1.83 eV.", "The mean distance to the atoms that were nearest to each site goes from 2.77 to 2.80 Å with Ti on Cu's site (7 Ti and 5 Cu, which end at 2.58 to 3.04 Å) and from 2.81 to 2.77 Å with Cu on Ti's site (9 Ti and 3 Cu, which end at 2.57 to 3.04 Å).", "The exchanged atoms' moments: Ti +1.1 μB, against +0.0 on its own site. Each is counted in a sphere whose size follows the atom's shortest bond, so part of a change can come from that. It has a moment of 2.28 μB.", "A learned potential (PET-OMat) gave DFT its first guess, and found no other low minimum by pushing the atoms around this pair, leaving aside any in which it goes back."]}, "run_times": {"this_property": ["The learned potential PET-OMat, relaxations of a supercell with an antisite pair (51 atoms, 1 defect position): 21 s on 16 vCPUs (Intel Xeon).", "r²SCAN relaxation in a fixed cell, 3 runs (51 atoms, 3×3×3 k-mesh): from 9.2 min (4 steps) to 37 min (spin-polarised, 8 steps) on 16 vCPUs, summing to 72 min.", "r²SCAN single point, 2 runs: 13 s (3 atoms, 3,264 k-points) and 13 min (51 atoms, 3×3×3 k-mesh, spin-polarised) on 16 vCPUs (AMD EPYC).", "r²SCAN single point (3 atoms, 459 k-points): 8 s on 4 vCPUs (AMD EPYC).", "r²SCAN single point (51 atoms, 192 k-points, spin-polarised): 59 min on 32 vCPUs (AMD EPYC).", "Together these used 54 vCPU-hours.", "Its runs, timed or not, include those on the perfect crystal."]}}